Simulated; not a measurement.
{"material": "amorphous SiO₂/largely crystalline HfO₂ with an oxide layer of 50% La and 50% Sm", "family": "dipole layers between amorphous silica and largely crystalline hafnia", "design": {"dopant": "La", "codopant": "Sm", "share": 50}, "added_cations_1e14_per_cm2": {"La": 3.63, "Sm": 3.63}, "method": "Learned potentials made this structure. NEP89 quenched the two films, and PET-MAD relaxed them, and then, with every mass set to 25 u, melted the middle of the stack at 5000 K, held it at 3200 K for 4.5 ps, cooled it to 1400 K in 9 ps and then to 100 K, and relaxed it. r²SCAN in our DFT code at 500 eV (PAW, Γ point, dipole correction) then relaxed it for up to 12 steps, towards 0.12 eV/Å. Atoms tagged 0 stayed where the potentials put them, and those tagged 2 moved as one body. The undoped stacks' and crystalline oxides' values were calculated beforehand in our DFT code, with the same PAW files. A threshold shift is the vacuum step of a blank, which is the same stack with a layer of HfO₂, less this stack's. The learned potential is poor for open 4f shells, so it melted Y in place of Sm, and only the DFT relaxation tells the two apart. There Sm is trivalent, with its 4f electrons held in the core, so their levels are left out of the gap.", "check_against_measurements": "This method missed its check: for six elements, differences between mean shifts were 0.32 V off, where 0.25 was allowed and predicting no change gives 0.44. That supports a large change's direction, and not its size. The other quantities are unchecked. No measured shift was compared for Sm.", "limits": "There is no silicon channel, gate metal or fixed charge, and the layer was put at the interface by hand. The potentials have no explicit long-range electrostatics. PET-MAD's energies favour large dipoles more than r²SCAN's do, so it probably exaggerates differences between layers. The slab's free faces can set its gap. The melt's height is fixed by an assumed volume for each oxide, which the added thickness mostly repeats.", "note": "This is one small glass. Its step scatters from glass to glass by 0.6 to 1.2 V, depending on the layer, so only the mean of many is a prediction. A state's shares are as our DFT code divides it among the atoms, and another division would give other shares.", "caution": "Some of these results are doubtful; see the notes after them.", "zero_of_the_shifts": "The blank only adds HfO₂ to HfO₂, which should shift nothing, yet its vacuum step lies 0.26 ± 0.05 V from that of the stack with no layer, for an unknown cause. So the zero of these shifts is unsure by about that much, and those from the blank were mostly more negative than the measured ones.", "threshold_shift_of_all_cells_V": {"mean": -0.546, "standard_error": 0.072, "cells": 128, "mean_from_the_stack_with_no_layer": -0.282}, "r2SCAN": {"vacuum_step_hafnia_less_silica_eV": -0.843, "slab_gap_eV": 4.211, "highest_filled_state_shares": {"O": 0.93, "Si": 0.02, "Hf": 0.01, "Sm": 0.03, "La": 0.01}, "lowest_empty_state_shares": {"O": 0.41, "Si": 0.0, "Hf": 0.58, "Sm": 0.01, "La": 0.01}, "threshold_shift_V": -0.853, "largest_force_left_eV_per_angstrom": 0.087, "dopants": {"La": {"effective_coordination_number": 5.86, "oxygen_bond_angstrom": 2.473, "share_of_its_oxygens_on_Si": 0.65, "share_of_its_oxygens_on_Hf": 0.39}, "Sm": {"effective_coordination_number": 5.71, "oxygen_bond_angstrom": 2.351, "share_of_its_oxygens_on_Si": 0.39, "share_of_its_oxygens_on_Hf": 0.61}}, "Si_O_Si_bridges": 41, "oxygens_on_one_Si": 14, "O_O_bonds": 0}, "structure_from_the_learned_potentials": {"cell_angstrom": [10.5, 10.5, 29.0], "elements": "O O O O O Si Si O O O O O O O Si O O Si O O O Si Si Si Si O O Si O O O Si O Si O O O O O O O Si O O O Si O Si O O Si Si O O Si O Si O O Si Si O O O Si O Si O O Si O Si O O O O Hf Hf O Hf Hf O O O O O O O O Hf O O Hf Hf O Hf O Hf Hf O O O Hf O Hf Hf O Hf O Hf O O O O Hf O Hf Hf O Hf O Hf O Hf O O O O O O O O O O O O O O O Hf Hf Hf O O O O Sm Sm La O O O La La Sm O O O La O O Sm O O", "tags": "00010000110000011110000101110100111110010010011010111110110100111001111021121221221111122221212221111121122211212212122211121112221211222121211211111111111111111111", "positions_angstrom": [[8.595, 2.858, 5.031], [7.49, 2.323, 7.341], [4.572, 2.184, 7.625], [3.96, 6.524, 12.232], [8.938, 7.068, 8.282], [7.246, 3.088, 5.932], [4.482, 1.883, 6.036], [7.182, 4.684, 6.215], [7.995, 3.442, 12.006], [5.125, 0.006, 9.019], [0.291, 10.341, 7.695], [3.583, 8.041, 5.579], [9.866, 8.601, 5.989], [5.073, 6.066, 6.143], [10.054, 2.414, 5.633], [9.774, 5.224, 11.312], [2.739, 4.416, 14.366], [5.067, 1.602, 9.019], [3.264, 1.291, 12.46], [5.875, 2.416, 5.352], [7.478, 7.368, 6.181], [3.532, 6.531, 6.183], [8.811, 2.454, 8.263], [4.27, 7.946, 11.61], [6.568, 6.095, 6.718], [8.812, 3.603, 9.388], [2.789, 0.01, 10.116], [0.374, 2.251, 15.214], [2.935, 6.519, 7.704], [3.387, 4.748, 9.69], [10.207, 0.818, 5.295], [3.209, 9.513, 6.167], [0.642, 2.979, 13.791], [0.111, 8.882, 11.372], [1.047, 10.069, 12.011], [0.206, 0.627, 15.191], [8.943, 1.116, 9.169], [2.65, 5.409, 5.369], [6.499, 6.269, 8.339], [5.336, 2.445, 10.267], [4.184, 0.282, 5.791], [2.167, 3.931, 5.91], [1.023, 5.705, 9.476], [8.343, 9.506, 7.808], [10.048, 2.59, 7.243], [7.67, 6.782, 9.387], [2.346, 9.383, 16.502], [9.527, 10.202, 8.705], [7.484, 5.527, 10.402], [0.786, 3.398, 5.207], [1.256, 4.537, 13.726], [2.611, 0.014, 11.77], [10.129, 9.338, 9.908], [4.113, 8.204, 9.996], [0.719, 5.854, 11.058], [2.064, 4.099, 7.545], [3.766, 9.572, 9.218], [3.48, 9.223, 12.305], [1.741, 9.798, 5.571], [8.514, 4.369, 10.794], [8.673, 8.107, 7.013], [3.147, 9.31, 7.769], [0.872, 7.444, 11.366], [7.665, 7.393, 13.424], [7.556, 8.414, 12.114], [3.262, 2.797, 5.506], [2.335, 5.307, 8.615], [7.645, 8.02, 10.459], [5.78, 8.253, 12.131], [7.001, 3.66, 13.306], [9.329, 8.762, 12.315], [0.245, 10.005, 6.105], [3.927, 2.674, 23.902], [2.703, 6.264, 19.891], [5.154, 2.856, 20.276], [1.485, 2.673, 23.963], [9.021, 0.859, 19.636], [2.634, 4.422, 23.537], [9.135, 7.922, 21.948], [0.321, 9.483, 16.958], [0.046, 6.172, 22.438], [9.175, 9.678, 23.899], [7.622, 7.523, 19.08], [2.286, 6.351, 16.895], [1.59, 4.917, 12.11], [5.084, 9.564, 20.365], [5.753, 4.569, 12.81], [9.175, 2.677, 23.901], [6.733, 2.675, 23.956], [2.634, 0.922, 23.536], [6.414, 0.925, 22.138], [5.217, 6.162, 20.203], [7.88, 4.424, 23.53], [3.922, 4.522, 19.762], [1.485, 9.671, 23.961], [0.048, 2.674, 22.433], [9.137, 0.931, 21.945], [3.358, 4.447, 16.345], [1.684, 0.585, 19.95], [10.37, 9.819, 20.358], [9.611, 2.851, 16.025], [9.722, 8.579, 15.616], [2.634, 7.921, 23.539], [7.478, 4.829, 17.349], [1.168, 6.016, 18.587], [5.296, 6.175, 22.428], [6.41, 4.425, 22.139], [7.881, 7.924, 23.53], [10.41, 6.364, 20.243], [6.358, 6.239, 18.047], [3.887, 0.925, 21.951], [6.967, 7.361, 16.495], [6.734, 6.175, 23.954], [3.927, 9.677, 23.908], [9.399, 7.999, 19.732], [3.886, 7.928, 21.952], [3.877, 7.958, 19.889], [7.884, 0.925, 23.528], [1.162, 0.924, 22.147], [0.05, 9.672, 22.432], [4.748, 4.836, 17.993], [0.164, 3.002, 17.965], [7.342, 10.009, 12.631], [5.296, 2.674, 22.43], [7.294, 0.061, 15.562], [6.564, 2.233, 13.929], [7.137, 0.498, 19.487], [1.16, 4.425, 22.151], [1.487, 6.172, 23.969], [3.93, 6.175, 23.905], [2.422, 9.275, 19.669], [6.735, 9.675, 23.956], [0.228, 7.81, 18.125], [3.221, 1.469, 19.114], [9.132, 4.43, 21.946], [3.883, 4.428, 21.949], [9.175, 6.174, 23.91], [4.524, 5.986, 15.666], [1.162, 7.919, 22.15], [5.192, 0.92, 19.625], [5.296, 9.675, 22.433], [3.674, 7.784, 16.315], [4.752, 7.901, 17.998], [6.412, 7.926, 22.14], [5.19, 0.409, 17.683], [0.88, 0.751, 18.062], [6.952, 9.421, 17.393], [5.684, 6.579, 13.873], [7.11, 2.78, 16.382], [1.582, 2.679, 16.301], [0.25, 2.226, 20.106], [7.574, 4.513, 14.578], [5.45, 0.083, 13.696], [3.867, 3.919, 11.682], [3.163, 1.055, 16.97], [9.073, 9.806, 18.196], [8.811, 2.311, 18.337], [10.263, 4.896, 17.731], [8.986, 6.119, 15.678], [4.752, 8.623, 14.888], [4.385, 2.732, 16.232], [8.954, 10.021, 14.228], [2.213, 4.087, 18.501], [0.267, 5.575, 14.387]]}, "structure_after_r2SCAN": {"cell_angstrom": [10.5, 10.5, 29.0], "elements": "O O O O O Si Si O O O O O O O Si O O Si O O O Si Si Si Si O O Si O O O Si O Si O O O O O O O Si O O O Si O Si O O Si Si O O Si O Si O O Si Si O O O Si O Si O O Si O Si O O O O Hf Hf O Hf Hf O O O O O O O O Hf O O Hf Hf O Hf O Hf Hf O O O Hf O Hf Hf O Hf O Hf O O O O Hf O Hf Hf O Hf O Hf O Hf O O O O O O O O O O O O O O O Hf Hf Hf O O O O Sm Sm La O O O La La Sm O O O La O O Sm O O", "tags": "00010000110000011110000101110100111110010010011010111110110100111001111021121221221111122221212221111121122211212212122211121112221211222121211211111111111111111111", "positions_angstrom": [[8.595, 2.858, 5.031], [7.49, 2.323, 7.341], [4.572, 2.184, 7.625], [3.954, 6.49, 12.19], [8.938, 7.068, 8.282], [7.246, 3.088, 5.932], [4.482, 1.883, 6.036], [7.182, 4.684, 6.215], [8.153, 3.462, 11.947], [5.156, -0.016, 8.975], [0.291, 10.341, 7.695], [3.583, 8.041, 5.579], [9.866, 8.601, 5.989], [5.073, 6.066, 6.143], [10.054, 2.414, 5.633], [9.718, 5.428, 11.192], [2.693, 4.356, 14.117], [5.078, 1.58, 9.006], [3.286, 1.252, 12.467], [5.875, 2.416, 5.352], [7.478, 7.368, 6.181], [3.532, 6.531, 6.183], [8.811, 2.454, 8.263], [4.273, 7.912, 11.582], [6.568, 6.095, 6.718], [8.853, 3.647, 9.338], [2.838, 0.019, 10.106], [0.39, 2.234, 15.012], [2.935, 6.519, 7.704], [3.368, 4.752, 9.687], [10.207, 0.818, 5.295], [3.209, 9.513, 6.167], [0.573, 2.968, 13.577], [0.154, 8.896, 11.325], [1.05, 10.108, 11.972], [0.474, 0.612, 14.983], [8.946, 1.12, 9.175], [2.65, 5.409, 5.369], [6.499, 6.269, 8.339], [5.322, 2.396, 10.274], [4.184, 0.282, 5.791], [2.167, 3.931, 5.91], [0.995, 5.76, 9.382], [8.343, 9.506, 7.808], [10.048, 2.59, 7.243], [7.665, 6.773, 9.369], [2.173, 9.19, 16.334], [9.527, 10.202, 8.705], [7.433, 5.514, 10.373], [0.786, 3.398, 5.207], [1.193, 4.515, 13.534], [2.627, -0.006, 11.752], [10.164, 9.318, 9.862], [4.135, 8.189, 9.97], [0.711, 5.928, 10.956], [2.064, 4.099, 7.545], [3.795, 9.56, 9.204], [3.458, 9.177, 12.272], [1.741, 9.798, 5.571], [8.546, 4.429, 10.728], [8.673, 8.107, 7.013], [3.147, 9.31, 7.769], [0.967, 7.491, 11.314], [7.733, 7.434, 13.324], [7.571, 8.433, 12.026], [3.262, 2.797, 5.506], [2.335, 5.307, 8.615], [7.63, 8.028, 10.394], [5.778, 8.246, 12.102], [7.066, 3.64, 13.167], [9.354, 8.769, 12.22], [0.245, 10.005, 6.105], [3.782, 2.604, 23.635], [2.57, 6.209, 19.661], [4.997, 2.784, 20.023], [1.34, 2.604, 23.696], [8.869, 0.776, 19.396], [2.489, 4.353, 23.27], [8.99, 7.853, 21.681], [0.198, 9.394, 16.801], [-0.099, 6.102, 22.171], [9.03, 9.608, 23.631], [7.49, 7.41, 18.801], [2.167, 6.228, 16.71], [1.52, 4.891, 11.934], [4.936, 9.5, 20.093], [5.8, 4.475, 12.612], [9.03, 2.607, 23.634], [6.588, 2.605, 23.688], [2.488, 0.853, 23.269], [6.269, 0.856, 21.87], [5.082, 6.085, 19.944], [7.735, 4.355, 23.262], [3.758, 4.446, 19.532], [1.34, 9.601, 23.694], [-0.097, 2.605, 22.165], [8.992, 0.861, 21.678], [3.249, 4.36, 16.122], [1.558, 0.509, 19.693], [10.25, 9.736, 20.098], [9.534, 2.635, 15.783], [9.58, 8.645, 15.404], [2.489, 7.852, 23.271], [7.369, 4.71, 17.215], [1.031, 5.914, 18.374], [5.151, 6.105, 22.161], [6.265, 4.356, 21.871], [7.736, 7.854, 23.263], [10.262, 6.292, 19.998], [6.215, 6.097, 17.826], [3.742, 0.856, 21.684], [6.808, 7.146, 16.19], [6.589, 6.106, 23.687], [3.782, 9.608, 23.641], [9.241, 7.918, 19.478], [3.74, 7.859, 21.684], [3.734, 7.89, 19.628], [7.738, 0.856, 23.261], [1.017, 0.854, 21.88], [-0.096, 9.603, 22.164], [4.598, 4.712, 17.764], [0.047, 2.924, 17.776], [7.346, 10.047, 12.394], [5.151, 2.605, 22.162], [7.231, 0.093, 15.332], [6.689, 2.198, 13.771], [6.993, 0.457, 19.254], [1.015, 4.356, 21.884], [1.342, 6.102, 23.702], [3.785, 6.105, 23.638], [2.268, 9.191, 19.361], [6.59, 9.606, 23.689], [0.028, 7.662, 17.84], [3.08, 1.369, 18.826], [8.986, 4.361, 21.679], [3.738, 4.359, 21.681], [9.03, 6.104, 23.642], [4.377, 5.929, 15.476], [1.017, 7.849, 21.882], [5.046, 0.857, 19.359], [5.151, 9.606, 22.165], [3.547, 7.702, 16.097], [4.627, 7.815, 17.763], [6.267, 7.856, 21.872], [5.088, 0.404, 17.418], [0.742, 0.7, 17.809], [6.759, 9.29, 17.075], [5.789, 6.479, 13.82], [7.006, 2.668, 16.226], [1.524, 2.788, 16.112], [0.12, 2.155, 19.863], [7.529, 4.566, 14.428], [5.459, 0.073, 13.542], [3.828, 3.891, 11.668], [3.019, 0.923, 16.6], [8.928, 9.706, 18.001], [8.681, 2.235, 18.109], [10.136, 4.803, 17.473], [8.969, 6.138, 15.548], [4.755, 8.753, 14.929], [4.319, 2.686, 15.907], [9.008, 10.242, 13.997], [2.026, 3.986, 18.408], [0.236, 5.555, 14.224]]}, "notes_on_the_results": {"known_limit": "Where our DFT code holds a lanthanide's 4f shell in the core, it uses pslibrary's PAW files with an added f projector. That projector was set by agreement with VASP, so a repeat in VASP isn't wholly independent. "}, "run_times": ["melt and quench of 2 cells with the learned potential PET-MAD, 64 runs (164 atoms): 2,513 to 6,662 s each on 4 vCPUs (AMD EPYC, Intel Xeon).", "r²SCAN relaxation in our DFT code, 128 runs (164 atoms): 166 to 1,082 s each on 16 vCPUs (AMD EPYC, Intel Xeon).", "HSE06 single point in our DFT code, 4 runs (164 atoms): 564 to 1,004 s each on 16 vCPUs (AMD EPYC, Intel Xeon)."]}